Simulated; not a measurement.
{"formula": "MnPdSb", "space_group": "F-43m", "property": "plasma frequency and Fermi velocity", "method": {"name": "r²SCAN", "program": "The DFT code and BoltzTraP2 26.3.1", "known_error": "In our tests on 28 metals, its plasma frequencies missed the measured ones by 13% in the median and were mostly too high, most of all in the magnets Fe and FeSn, at 1.7 and 2.6 times the measured."}, "notes": ["BoltzTraP2 interpolated the bands from 120 irreducible k-points. The sums over the Fermi surface are at 300 K, without spin–orbit coupling. The plasma frequency is Drude's, unscreened. All electrons are taken to have one mean free path λ, which isn't calculated. Correlations that make electrons heavier are left out.", "These are the figures of the magnetic order that is given, and can change much with that order.", "The remaining notes are on the crystal's structure and ground state.", "r²SCAN can give a metal moments that are too large, or that the real one lacks, and can choose the wrong order.", "r²SCAN's large moments on Mn made several metals' volumes over 5% too large in our tests."], "caution": "The crystal's structure or ground state is in some doubt; see the notes after the results.", "values": {"plasma_frequency_eV": 5.61, "rms_fermi_velocity_1e5_m_per_s": 8.97, "resistivity_times_mean_free_path_1e-16_ohm_m2": 14.5, "spin_polarisation_of_current_percent": 71}, "structure": {"cell": {"a": 6.206}, "sites": [["Mn", "4a", 0, 0, 0], ["Pd", "4c", 0.25, 0.25, 0.25], ["Sb", "4b", 0.5, 0.5, 0.5]], "relaxed_in": "r²SCAN", "starting_structure": "a calculated one from the Alexandria database"}, "ground_state": {"method": "r²SCAN", "program": "dft", "energy_above_hull_meV_per_atom": 0, "magnetic_order": "ferromagnetic"}, "notes_on_the_results": {"notes": ["The mean plasma frequency is 5.19 eV for the majority spin and 2.12 eV for the minority spin, which add in squares. In these sums the two spins have 0.20 and 0.09 states per eV and atom, with root-mean-square velocities of 10.0 and 6.05 × 10⁵ m/s. With one relaxation time, the current's spin polarisation is 71%, in favour of the majority spin.", "The remaining notes are on the crystal's structure and ground state.", "Learned potentials relaxed some other structures of this formula and put them higher, and DFT didn't calculate them, so one may still be lower."]}, "run_times": {"this_property": ["r²SCAN single point with band energies, 3 runs (3 atoms, 15×15×15 k-mesh, spin-polarised): from 18 s (bands at 56 k-points) to 30 s (bands at 320 k-points) on 4 vCPUs (AMD EPYC), summing to 67 s.", "BoltzTraP2, band interpolation and Boltzmann transport, 2 runs (3 atoms, 6 bands): 14 s (120 irreducible k-points) and 15 s (56 irreducible k-points) on 4 vCPUs (AMD EPYC).", "Together these used 6.4 vCPU-minutes."]}}